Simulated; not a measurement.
{"formula": "Sr4As2O", "space_group": "I4/mmm", "property": "point defect", "of": {"defect": "interstitial O"}, "method": {"name": "DD-RSH-CAM supercell at one k-point, with the atoms held where r²SCAN+rVV10 left them after a search in PBEsol, and corrected for its size", "program": "VASP 6.6.1, with our DFT code for the band gap and the permittivities, and pydefect 0.10.1 for the correction"}, "notes": ["Charges from 0 to −2 were calculated, in a supercell of 56 atoms whose images lie 9.7 Å apart. There, at one mean-value k-point, away from Γ, VASP relaxed nine defect structures with PBEsol, and then, with r²SCAN+rVV10, the best at each charge that the defect held. A relaxation stops, often at its first step in the second functional, once it is predicted to gain under 4 meV more in the first or 8 meV in the second, and that gain is counted. One that runs out of steps may have up to 50 meV left. The size correction (after Kumagai and Oba) uses a static permittivity of 25 to 44 by axis.", "VASP then ran DD-RSH-CAM on four of the defect's structures and on the perfect cell, with the atoms held. Those are the states that were stable in r²SCAN or might become so, and the hybrid hasn't tested any other charge. The valence-band top is the perfect cell's highest level, moved by r²SCAN's step from its k-point to the true top, and the gap of 2.1 eV is DD-RSH-CAM's by our DFT code. DD-RSH-CAM's share of exact exchange falls from 100% at short range to 15% at long range, which is the inverse of the crystal's electronic permittivity, and is half way between at 0.4 Å.", "Only its likeliest places were calculated, so a lower one may have been missed. Only the nearest neighbours are listed, so longer bonds may be left out.", "In our tests on nine oxides of Zn, Cd or main-group metals, DD-RSH-CAM's gap was always wider than the measured one, by 0.7 eV on average. So this gap may be too wide, and levels may lie nearer one edge or both than is given.", "The remaining notes are on the crystal's structure and ground state.", "The gap in r²SCAN+rVV10 is typically 20 to 30% too narrow, by our tests."], "structure": {"cell": {"a": 4.827, "c": 16.284}, "sites": [["Sr", "4c", 0, 0.5, 0], ["Sr", "4e", 0, 0, 0.1731], ["As", "4e", 0, 0, 0.364], ["O", "2a", 0, 0, 0]], "relaxed_in": "r²SCAN+rVV10", "starting_structure": "a calculated one from the Materials Project"}, "values": {"host_band_gap_eV": 2.07, "stable_charges": [0, -2], "further_charges_may_be_stable": true, "transition_levels": [{"charges": "0/-2", "above_valence_band_eV": 1.03, "below_conduction_band_eV": 1.04}]}, "ground_state": {"method": "r²SCAN+rVV10", "program": "our DFT code", "energy_above_hull_meV_per_atom": 0, "magnetic_order": "none"}, "notes_on_the_results": {"notes": ["As the Fermi level rises through the gap, the defect's charge goes from 0 to −2. (0/−2) lies 1.03 eV above the valence-band top and 1.04 eV below the conduction-band bottom. It takes more than one electron at once (negative U), and there the charge −1 lies 0.46 eV higher. No positive state was found to be stable in the gap.", "Counting from the valence-band top, the study from r²SCAN+rVV10's energies, in HSE06's gap of 1.8 eV, has (0/−2) at 0.76 eV. That puts (0/−2) 1.07 eV below HSE06's conduction-band bottom.", "At a charge of −2, it has 4 Sr at 2.33 Å. At a charge of 0, it has 1 As at 1.87 Å.", "No run was made at a positive charge, since the search stops where PBEsol shows no level of the defect's own for more holes, so such a state isn't ruled out."], "on_the_method": {"known_error": "This sort of defect wasn't checked systematically, but donors' levels deeper than 0.1 eV were 0.4 eV from measured ones on average, and anion vacancies' 0.2 eV."}}, "run_times": {"this_property": ["Our DFT code, r²SCAN DFPT permittivity and Born charges with their ground state (7 atoms, 72 k-points, further k-points of its own for the field's response): 35 s on 4 vCPUs (AMD EPYC).", "Our DFT code, RPA@r²SCAN dielectric matrix at one q-point with its ground state (7 atoms, 9 k-points, 791 empty bands, 150 eV screening cutoff): 12 s on 16 vCPUs (AMD EPYC).", "Our DFT code, DD-RSH-CAM single point (7 atoms, 75 k-points): 25 s on 16 vCPUs (AMD EPYC).", "Our DFT code, DD-RSH-CAM's screened stand-in single point with band energies (7 atoms, 75 k-points, bands at 1 k-point): 36 s on 16 vCPUs (AMD EPYC).", "Our DFT code, r²SCAN single point, 2 runs (7 atoms): 6 s (75 k-points) and 7 s (243 k-points) on 4 vCPUs (AMD EPYC).", "Our DFT code, r²SCAN single point with band energies, 2 runs (7 atoms, 75 k-points): 6 s (bands at 6 k-points) and 13 s (bands at 39 k-points) on 4 vCPUs (AMD EPYC).", "Our DFT code, HSE06 single point with band energies (7 atoms, 75 k-points, bands at 1 k-point): 24 s on 16 vCPUs (AMD EPYC).", "Our DFT code, r²SCAN single point with band energies (7 atoms, 147 k-points, bands at 4 k-points): 8 s on 4 vCPUs (AMD EPYC).", "Our DFT code, r²SCAN DFPT Γ-point phonons, permittivity and Born charges with their ground state (7 atoms, 72 k-points, further k-points of its own for the field's response): 18 s on 16 vCPUs (AMD EPYC).", "Our DFT code, r²SCAN DFPT Γ-point phonons with their ground state (7 atoms, 392 k-points): 32 s on 16 vCPUs (AMD EPYC).", "pydefect, finite-size charge corrections, 15 runs: 2 to 4 s each on 4 vCPUs (AMD EPYC), summing to 44 s.", "Its runs, timed or not, include those on the perfect crystal, and the semilocal search for the defect's structures."]}}